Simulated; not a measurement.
{"formula": "URu2Zn", "space_group": "P4/mmm", "property": "electric field gradients and quadrupole couplings", "method": {"name": "r²SCAN", "program": "dft", "known_error": "In our tests on 74 crystals, none a known magnet or with a U, 83 quadrupole couplings lay typically 10% from the measured ones, but small ones can be far off, and in four salts with nearly degenerate d orbitals Fe's Mössbauer splittings were mostly 1.6 to 3 times too large."}, "notes": ["The gradients are for atoms at rest. Vzz is the tensor's principal value of largest size. A coupling is the size of eQVzz/h, for the isotope's tabulated quadrupole moment Q (Stone, IAEA, INDC(NDS)-0833, 2021).", "Spin–orbit coupling is left out, which can move the gradients at and beside U. In our tests it moved some heavy elements' by next to nothing, and Bi's in Bi₂Se₃ by over half.", "The gradients are those of the magnetic state, whose order, uneven filling of the orbitals or slight distortion can give a site a gradient or an asymmetry that the structure's symmetry forbids. Where it makes a site's atoms differ, the largest is given. An NQR line leaves out the hyperfine field of that order, which would split it.", "The remaining notes are on the crystal's structure and ground state.", "A partly filled 5f shell has several states in r²SCAN, and a calculation can end in one that is up to 0.1 eV per atom above the lowest, with another gap and another ranking of the magnetic orders. In our tests, r²SCAN's volumes for metals with moments on uranium ran from 4% too small to 7% too large.", "DFT can miss strong correlation in the 5f bands of uranium, so the real states at the Fermi level may be quite different.", "r²SCAN can give a metal moments that are too large, or that the real one lacks, and can choose the wrong order."], "caution": "Some of these results are doubtful; see the notes after them.", "structure": {"cell": {"a": 4.208, "c": 3.549}, "sites": [["U", "1a", 0, 0, 0], ["Ru", "2e", 0, 0.5, 0.5], ["Zn", "1c", 0.5, 0.5, 0]], "relaxed_in": "r²SCAN", "starting_structure": "a calculated one from the Alexandria database"}, "values": {"sites": {"U": {"Vzz_1e21_V_per_m2": null}, "Ru": {"Vzz_1e21_V_per_m2": -9.82, "asymmetry": 0.22, "isotope": "101Ru", "quadrupole_coupling_size_MHz": 109, "highest_NQR_line_MHz": 32.5}, "Zn": {"Vzz_1e21_V_per_m2": -0.23, "asymmetry": 0.0, "Vzz_axis": "along c", "isotope": "67Zn", "quadrupole_coupling_size_MHz": 0.675, "highest_NQR_line_MHz": 0.203}}}, "ground_state": {"method": "r²SCAN", "program": "dft", "energy_above_hull_meV_per_atom": 0, "magnetic_order": "ferromagnetic"}, "notes_on_the_results": {"notes": ["In 10²¹ V/m², Vzz comes out as +29.5 (asymmetry 0.00) at U. That isn't given as a value, since the f shell may be partly filled, and this calculation can't be relied on for which of its orbitals are filled.", "At Ru, a coarser mesh of k-points may change the gradient by up to a quarter, or by 0.04 × 10²¹ V/m² where it is small.", "The remaining notes are on the crystal's structure and ground state.", "The ground state's moments on uranium are the spins alone, without the orbital moments that spin–orbit coupling brings. The real moments on uranium, and their order, may be quite different, and in many such metals they vanish.", "The moments vanish in a run with spin–orbit coupling, so the magnetic order that is given may exist only without it."]}, "run_times": {"this_property": ["r²SCAN single point with electric field gradients, 2 runs (4 atoms, spin-polarised): 83 s (6,300 k-points) and 2.6 min (15,884 k-points) on 16 vCPUs (Intel Xeon)."]}}